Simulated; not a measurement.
{"formula": "FeCr2SeS3", "space_group": "Imm2", "property": "effective masses", "method": {"name": "r²SCAN without spin–orbit coupling or phonons, as the bare bands' conductivity masses, averaged over each edge's carriers at 300 K", "program": "The DFT code and BoltzTraP2 26.3.1"}, "notes": ["A carrier's mass is the harmonic mean over directions.", "The distance to the next band is the least at one k-point, among the states within 0.1 eV of the edge.", "A density-of-states mass is that of one band with both spins which would hold as many carriers.", "The moments are held in their order, which a real crystal may have lost at 300 K. Another order, even of nearly the same energy, can halve or double a heavy mass.", "Coordinates of k are in the reciprocal axes of the conventional cell.", "The remaining notes are on the crystal's structure and ground state.", "r²SCAN's large moments can open a gap in a chalcogenide or pnictide of Fe, Co or Ni that is really a metal, as FeSe is, though a real gap may also be over twice as wide.", "r²SCAN can choose the wrong magnetic order, or give one to a crystal that really has none."], "caution": "Some of these results are doubtful; see the notes after them.", "values": {"electron_mass_mₑ": 3.6, "electron_masses_by_direction_mₑ": {"along c": 2.0, "along a": 5.7, "along b": 6.4}, "electron_density_of_states_mass_mₑ": 6.4, "effective_density_of_conduction_states_at_300_K_per_cm3": 4e+20, "conduction_bottom_at": "near k = (0, 0, 0.38)", "distance_to_the_next_conduction_band_of_its_spin_eV": 0.0, "distance_to_the_conduction_bottom_of_the_other_spin_eV": 0.44, "hole_mass_mₑ": 4.0, "hole_masses_by_direction_mₑ": {"along b": 3.1, "along a": 4.5, "along c": 4.6}, "hole_density_of_states_mass_mₑ": 7.0, "effective_density_of_valence_states_at_300_K_per_cm3": 4.7e+20, "valence_top_at": "near k = (0.31, 0.36, 0.5)", "distance_to_the_next_valence_band_of_its_spin_eV": 0.02, "distance_to_the_valence_top_of_the_other_spin_eV": 0.23}, "structure": {"cell": {"a": 7.169, "b": 7.126, "c": 10.102}, "sites": [["Fe", "2a", 0, 0, 0], ["Fe", "2b", 0, 0.5, 0.223], ["Cr", "4c", 0.2439, 0, 0.3532], ["Cr", "4d", 0, 0.2482, 0.5981], ["Se", "4d", 0, 0.2596, 0.8467], ["S", "4c", 0.229, 0, 0.5911], ["S", "4c", 0.2748, 0, 0.115], ["S", "4d", 0, 0.2335, 0.3573]], "relaxed_in": "r²SCAN", "starting_structure": "a calculated one from the Materials Project"}, "ground_state": {"method": "r²SCAN", "program": "dft", "energy_above_hull_meV_per_atom": 2, "magnetic_order": "ferrimagnetic"}, "notes_on_the_results": {"notes": ["HSE06 puts the conduction bottom at zone-boundary point k = (0, 0, 1), so the electrons' masses may differ from these.", "HSE06 puts the valence top at Γ, so the holes' masses may differ from these.", "The gap of these bands, 0.36 eV, is well under HSE06's, 1.36, but HSE06 can overstate the gaps of such compounds, so either may be the nearer.", "The real crystal may be a metal, without these band edges.", "The remaining notes are on the crystal's structure and ground state.", "Learned potentials relaxed some other structures of this formula and put them higher, and DFT didn't calculate them, so one may still be lower."], "on_the_method": {"known_error": "We have no test on magnets or on bands as narrow as its electrons' and holes', whose masses depend strongly on the functional, and whose real carriers often hop as small polarons."}}, "run_times": {"this_property": ["r²SCAN single point with band energies, 7 runs (14 atoms, 144 k-points, spin-polarised): from 16 s (bands at 2 k-points) to 3.9 min (bands at 251 k-points) on 16 vCPUs, summing to 8.8 min.", "BoltzTraP2, band interpolation and Boltzmann transport (14 atoms, 11 bands, 519 irreducible k-points): 24 s on 4 vCPUs (AMD EPYC).", "Together these used 2.4 vCPU-hours."]}}